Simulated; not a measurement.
{"formula": "MgGeSb2", "space_group": "I-42d", "property": "refractive index and optical absorption", "method": {"name": "r²SCAN+rVV10 by independent particles, moved to HSE06's gap, without excitons, local fields, phonons or spin–orbit coupling", "program": "dft", "known_error": "In our tests on 54 crystals with direct gaps over 1.2 eV, it missed the refractive index measured below the gap by 3% on average, while Abbe numbers were about a quarter too high, and absorption near the edge was often only half the measured."}, "notes": ["If p, d or f levels of Sb form a band edge, spin–orbit coupling mixes them, which can shrink the spread between polarisations.", "The onsets share the error of HSE06's gap. In our tests on 150 semiconductors to which it gave 1 to 4 eV, HSE06 missed the measured gap by 0.3 eV on average, and was up to about 1 eV too narrow in ionic ones.", "The remaining notes are on the crystal's structure and ground state.", "Without spin–orbit coupling, a narrow gap in r²SCAN+rVV10 of a compound of Sb, Te, Hg or Tl can be too wide as well as too narrow.", "With spin–orbit coupling a gap in r²SCAN+rVV10 is usually too narrow, so it needn't be nearer the real one than the gap without."], "caution": "Some of these results are doubtful; see the notes after them.", "structure": {"cell": {"a": 6.41, "c": 12.089}, "sites": [["Mg", "4a", 0, 0, 0], ["Ge", "4b", 0, 0, 0.5], ["Sb", "8d", 0.2717, 0.25, 0.125]], "relaxed_in": "r²SCAN+rVV10", "starting_structure": "a calculated one from the Alexandria database"}, "values": {"refractive_index_at_long_wavelengths": 3.55, "electronic_permittivity": 12.6, "refractive_index_at_589_nm": 3.53, "refractive_index_at_589_nm_by_polarisation": {"across c": 3.7, "along c": 3.16}, "birefringence_at_long_wavelengths": 0.093, "birefringence_at_589_nm": 0.537, "abbe_number": null, "onset_of_direct_absorption_at_1_per_μm_eV": 1.2, "onset_above_band_gap_eV": 0.2, "onset_of_direct_absorption_at_10_per_μm_eV": 1.65, "direct_absorption_at_589_nm_per_μm": 40, "efficiency_of_an_ideal_solar_cell_0.5_μm_thick_by_direct_absorption_percent": 27.0}, "ground_state": {"method": "r²SCAN+rVV10", "program": "dft", "energy_above_hull_meV_per_atom": 94, "magnetic_order": "none"}, "notes_on_the_results": {"notes": ["Every transition is moved up by 0.25 eV, which makes the least direct gap 1.00 eV, as in HSE06. That is also its band gap.", "The transition across r²SCAN+rVV10's least direct gap, at Γ, is allowed: its Kane energy 2|p|²/m is 4.06 eV, as a mean over polarisations (0.00 across c and 12 along c).", "Some polarisation reaches 1 per μm at 1.06 eV, and at 1.24 eV all of them do, a spread of 0.18 eV. By axis, it is first reached at 1.24 eV across c and 1.06 eV along c.", "Up to 8 eV, the mean ε₂, smoothed, has peaks of 15 at 1.9 eV and 17 at 4.1 eV.", "Light of 589 nm lies above the direct gap, so the index there is the real part of a complex one, which we haven't tested and which can change fast with the wavelength. The mean index doesn't rise from 656 nm to 486, where it is 4.34 and 3.35, so it has no Abbe number.", "Sunlight (AM1.5G) offers 48.4 mA/cm² above the band gap of 1.00 eV, of which a film 500 nm thick on a mirror, with no reflection at its front, absorbs 41.6. With only the radiative loss of a perfect absorber with that gap, a film's efficiency would be 27.0%.", "Spin–orbit coupling, which is left out, narrows the least direct gap by 0.18 eV, and may move the onsets by as much."]}, "run_times": {"this_property": ["HSE06 single point with band energies (8 atoms, 75 k-points, bands at 4 k-points): 38 s on 16 vCPUs (AMD EPYC).", "r²SCAN+rVV10 single point with independent-particle optics, 2 runs (8 atoms, 147 k-points): 36 s (1 k-point for the optics, 14 empty bands) and 2.5 min (44 empty bands) on 4 vCPUs (AMD EPYC).", "Together these used 22 vCPU-minutes."]}}